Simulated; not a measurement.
{"formula": "Rb2Y2Te3Se", "space_group": "P3m1", "property": "orbital make-up of the electronic states", "method": {"name": "r²SCAN+rVV10, with Löwdin's projections of the states", "program": "our DFT code", "known_error": "In our tests on 61 crystals, our DFT code and VASP agreed within 0.05 eV on a centre and 1 point on a share nine times in ten, but another choice of orbitals often changes a share by 10 to 60% of itself, and typically moves a centre by 0.1 eV, or by 0.3 for an early metal's d and 0.7 for a metal's p."}, "notes": ["Our DFT code projects the states on free atoms' orbitals, made orthogonal by Löwdin's method, and our own script averages over energy, so counts and shares are approximate.", "A shell's centre is the mean energy of the middle 80% of its filled states, over all its element's atoms, and its marks are the means around their 10% and 90% points. Its count includes its share of the bonds, so a formally empty shell has one too.", "Energies are from the valence-band top, and states are counted down to −17 eV. A shell may have gaps between its marks, so its centre is a mean and needn't be a level. Weight in a distant band can pull a mark far out, and the centre too.", "The shares of the highest filled and the lowest empty state are means over any states that are degenerate with them. Those within 0.3 eV can differ, since a flatter band nearby can outweigh that state.", "The rest of the states lies in shells that aren't named, such as most elements' outer s, or in no orbital, as between the atoms. Most metals' empty p shells aren't projected on, so their neighbours' counts and shares take in part of that weight.", "The d shell of Y is wide enough to take in part of the neighbours' states, so its weight in the filled states can be too high.", "These states are calculated without spin–orbit coupling, which would split Rb 4p, Se 4p and Te 5p.", "The remaining notes are on the crystal's structure and ground state.", "The gap in r²SCAN+rVV10 is typically 20 to 30% too narrow, by our tests.", "With spin–orbit coupling a gap in r²SCAN+rVV10 is usually too narrow, so it needn't be nearer the real one than the gap without."], "values": {"filled_shells": {"Rb 4p": {"electrons_per_atom": 6.0, "centre_eV": -11.32, "lower_mark_eV": -11.5, "upper_mark_eV": -11.0}, "Y 4d": {"electrons_per_atom": 1.8, "centre_eV": null, "lower_mark_eV": null, "upper_mark_eV": -1.2}, "Te 5s": {"electrons_per_atom": 1.7, "centre_eV": -10.11, "lower_mark_eV": -10.9, "upper_mark_eV": -9.7}, "Te 5p": {"electrons_per_atom": 4.8, "centre_eV": -1.72, "lower_mark_eV": -2.9, "upper_mark_eV": -0.8}, "Se 4p": {"electrons_per_atom": 4.9, "centre_eV": -2.33, "lower_mark_eV": -3.2, "upper_mark_eV": -1.2}}, "shares_within_0.3_eV_of_the_valence_band_top_percent": {"Te 5p": 94, "Y 4d": 4, "the rest": 2}, "shares_within_0.3_eV_of_the_conduction_band_bottom_percent": {"Y 4d": 77, "Te 5p": 5, "Se 4p": 2, "the rest": 16}, "shares_of_the_highest_filled_state_percent": {"Te 5p": 98, "the rest": 2}, "shares_of_the_lowest_empty_state_percent": {"Y 4d": 77, "Te 5p": 4, "Se 4p": 1, "the rest": 17}}, "structure": {"cell": {"a": 4.403, "c": 16.685}, "sites": [["Rb", "1a", 0, 0, 0], ["Rb", "1b", "1/3", "2/3", 0.4863], ["Y", "1c", "2/3", "1/3", 0.2286], ["Y", "1c", "2/3", "1/3", 0.7432], ["Te", "1a", 0, 0, 0.334], ["Te", "1a", 0, 0, 0.6388], ["Te", "1b", "1/3", "2/3", 0.8476], ["Se", "1b", "1/3", "2/3", 0.141]], "relaxed_in": "r²SCAN+rVV10", "starting_structure": "a calculated one from the Open Quantum Materials Database"}, "ground_state": {"method": "r²SCAN+rVV10", "program": "our DFT code", "energy_above_hull_meV_per_atom": 14, "magnetic_order": "none"}, "notes_on_the_results": {"notes": ["Part of Y 4d lies far down, among the s bands, which pull its lower mark down to −9.0 eV, and can pull its centre too, which comes out at −2.60 eV, so neither is given as a value.", "The highest energy at which Rb 4p holds most of the states is −11.15 eV, and the next band begins 0.45 eV above that."]}, "run_times": {"this_property": ["Our DFT code, r²SCAN+rVV10 single point with density of states (8 atoms, 147 k-points, 900-point k-mesh for the density of states): 40 s on 16 vCPUs (Intel Xeon)."]}}